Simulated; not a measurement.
{"formula": "Rb2AcReN4", "space_group": "Pmn2_1", "property": "band gap", "method": {"name": "HSE06, without phonons or spin–orbit coupling, but for the values that name the coupling", "program": "dft", "known_error": "In our tests on 150 semiconductors to which it gave 1 to 4 eV, HSE06 missed the measured gap by 0.3 eV on average, and was up to about 1 eV too narrow in ionic ones."}, "notes": ["The change that spin–orbit coupling makes to the gap is from HSE06 made self-consistent with it."], "values": {"band_gap_eV": 3.01, "gap_type": "direct", "valence_top_at": "Γ", "conduction_bottom_at": "Γ", "least_direct_gap_eV": 3.01, "band_gap_with_spin_orbit_eV": 2.99, "least_direct_gap_with_spin_orbit_eV": 2.99}, "structure": {"cell": {"a": 7.215, "b": 8.221, "c": 5.908}, "sites": [["Rb", "4b", 0.2314, 0.1347, 0], ["Ac", "2a", 0, 0.4054, 0.4782], ["Re", "2a", 0, 0.6692, 0.9526], ["N", "2a", 0, 0.4556, 0.0392], ["N", "2a", 0, 0.6683, 0.6483], ["N", "4b", 0.2137, 0.7722, 0.038]], "relaxed_in": "r²SCAN", "starting_structure": "a calculated one from the Alexandria database"}, "ground_state": {"method": "r²SCAN", "program": "dft", "energy_above_hull_meV_per_atom": 13, "band_gap_eV": 2.36, "band_gap_with_spin_orbit_eV": 2.35, "magnetic_order": "none"}, "run_times": {"this_property": ["HSE06 single point with band energies (16 atoms, 36 k-points, bands at 6 k-points): 30 s on 32 vCPUs (Intel Xeon).", "HSE06 single point (16 atoms, 12 k-points): 26 s on 16 vCPUs (Intel Xeon).", "HSE06+SOC single point (16 atoms, 12 k-points): 5.2 min on 32 vCPUs (Intel Xeon).", "Together these used 3.1 vCPU-hours."]}}